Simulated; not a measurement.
{"formula": "MnSn2TeO8", "space_group": "Cmmm", "property": "magnetic ground state among collinear orders", "method": {"name": "r²SCAN+U (U = 1.7 eV on Mn)", "program": "dft", "known_error": "On oxides and halides with a U in our tests, it told rightly whether a magnet has a net moment or is an antiferromagnet in 158 of 184, missed measured ordered moments by 0.3 μB on average, and gave an order to 10 of 11 that really have none. Its competing phases and elements may have used any of our builds. Put on one zero, their energies agreed within 0.13 meV per atom in nine of ten, but about one magnetic run in fifty ended in another state."}, "notes": ["The moments are spins alone, and a site's is that within a sphere whose radius is about 0.4 of its atom's shortest bond.", "The values with spin–orbit coupling rest on a further run, with no atom moved and the spins started along c. All the others leave it out."], "caution": "Some of these results are doubtful; see the notes after them.", "values": {"magnetic_order": "antiferromagnetic", "kind_of_order_is_decided_in_this_method": false, "net_moment_μB_per_formula_unit": 0.0, "site_moments_μB": {"Mn": [4.08, -4.08]}, "with_spin_orbit": {"sizes_of_spin_moments_μB": {"Mn": 4.08}}, "without_it_on_the_same_k_points": {"sizes_of_spin_moments_μB": {"Mn": 4.08}}, "list_of_orders": [{"order": "the ground state's order (spins opposed in all of the Mn–Mn pairs at 4.72 Å and none at 6.42 Å)", "energy_meV_per_magnetic_atom": -1.7}, {"order": "spins opposed in all of the Mn–Mn pairs at 4.72 Å and all at 6.42 Å", "energy_meV_per_magnetic_atom": -1.4}, {"order": "parallel spins", "energy_meV_per_magnetic_atom": 0}, {"order": "spins opposed in none of the Mn–Mn pairs at 4.72 Å and all at 6.42 Å", "energy_meV_per_magnetic_atom": 0.7}]}, "structure": {"cell": {"a": 6.674, "b": 6.681, "c": 6.418}, "sites": [["Mn", "2a", 0, 0, 0], ["Sn", "4l", 0, 0.5, 0.2448], ["Te", "2d", 0, 0, 0.5], ["O", "4g", 0.3073, 0, 0], ["O", "4h", 0.2972, 0, 0.5], ["O", "8n", 0, 0.1909, 0.2769]], "relaxed_in": "r²SCAN+U (U = 1.7 eV on Mn)", "starting_structure": "a calculated one from the Alexandria database"}, "ground_state": {"method": "r²SCAN+U", "program": "dft", "energy_above_hull_meV_per_atom": 50}, "notes_on_the_results": {"notes": ["By their coarse meshes of k-points, the list's energies can be several meV off.", "The magnetic order is undecided, since the lowest states are too close to rank with confidence. One of them has a net moment of 4.9 μB per formula unit, and the values are for another. Spins are opposed in all of the Mn–Mn pairs at 4.72 Å and in none at 6.42 Å. The spins form alternating (010) layers, 3.3 Å apart.", "This is the lowest state found from seven collinear starts. The list's distances and energies, per Mn, are from rougher runs with fewer k-points, on the structure relaxed from parallel spins. With the two compared states relaxed and with the full k-points, this state lies 1.7 meV per Mn below parallel spins. The list leaves out further states, from +11.3 up.", "The electrons with a U may settle in several states, and this is the lowest that a search found in this cell.", "The crystal comes out as a metal with its U, which suits insulators: a U favours moments, and an order of charges or orbitals that would open a gap can be missed."]}}